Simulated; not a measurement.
{"formula": "AuGa5Te8", "space_group": "C2", "property": "refractive index and optical absorption", "method": {"name": "r²SCAN+rVV10 by independent particles, moved to HSE06's gap, without excitons, local fields, phonons or spin–orbit coupling", "program": "dft", "known_error": "In our tests on 54 crystals with direct gaps over 1.2 eV, it missed the refractive index measured below the gap by 3% on average, while Abbe numbers were about a quarter too high, and absorption near the edge was often only half the measured."}, "notes": ["The remaining notes are on the crystal's structure and ground state.", "The ground state's two gaps alone don't show whether spin–orbit coupling has inverted the bands.", "Without spin–orbit coupling, a narrow gap in r²SCAN+rVV10 of a compound of Sb, Te, Hg or Tl can be too wide as well as too narrow.", "With spin–orbit coupling a gap in r²SCAN+rVV10 is usually too narrow, unless the bands are inverted, so it needn't be nearer the real one than the gap without."], "caution": "Some of these results are doubtful; see the notes after them.", "values": {"refractive_index_at_long_wavelengths": 3.26, "electronic_permittivity": 10.6, "refractive_index_at_589_nm": 3.91, "refractive_index_at_589_nm_by_polarisation": {"at 41° from c": 3.75, "at 41° from a": 3.9, "along b": 4.08}, "birefringence_at_long_wavelengths": 0.069, "birefringence_at_589_nm": 0.329, "abbe_number": null, "onset_of_direct_absorption_at_1_per_μm_eV": 1.4, "onset_above_band_gap_eV": 0.82, "onset_of_direct_absorption_at_10_per_μm_eV": 1.9, "direct_absorption_at_589_nm_per_μm": 18, "efficiency_of_an_ideal_solar_cell_0.5_μm_thick_by_direct_absorption_percent": 12.2}, "structure": {"cell": {"a": 8.474, "b": 11.872, "c": 8.479, "beta": 90.29}, "sites": [["Au", "2a", 0, 0, 0], ["Ga", "2a", 0, 0.4861, 0], ["Ga", "2b", 0, 0.0105, 0.5], ["Ga", "2b", 0, 0.4974, 0.5], ["Ga", "4c", 0.2351, 0.2481, 0.2494], ["Te", "4c", 0.0079, 0.6304, 0.2475], ["Te", "4c", 0.0274, 0.1363, 0.7466], ["Te", "4c", 0.2448, 0.868, 0.4825], ["Te", "4c", 0.2492, 0.3596, 0.9846]], "relaxed_in": "r²SCAN+rVV10", "starting_structure": "a guess, made by putting other elements into another crystal's structure, and relaxing or resizing it with learned potentials"}, "ground_state": {"method": "r²SCAN+rVV10", "program": "dft", "energy_above_hull_meV_per_atom": 4, "magnetic_order": "none"}, "notes_on_the_results": {"notes": ["Every transition is moved up by 0.36 eV, which makes the least direct gap 0.58 eV, as in HSE06. That is also its band gap.", "The transition across r²SCAN+rVV10's least direct gap, at Γ, is weak: its Kane energy 2|p|²/m is 0.20 eV, as a mean over polarisations. The first transition at that point whose mean Kane energy is 1 eV or more lies 0.89 eV higher.", "Direct absorption that is under 1 per μm, but can still matter in a thick piece, begins at the least direct gap of 0.58 eV.", "Some polarisation reaches 1 per μm at 1.15 eV, and at 1.48 eV all of them do, a spread of 0.33 eV. The first polarisation lies nearly perpendicular to the bc plane and the last at 14° from c, 83° apart.", "Up to 8 eV, the mean ε₂, smoothed, has a peak of 13 at 4.1 eV.", "Light of 589 nm lies above the direct gap, so the index there is the real part of a complex one, which we haven't tested and which can change fast with the wavelength. The mean index doesn't rise from 656 nm to 486, where it is 3.93 and 3.70, so it has no Abbe number.", "Sunlight (AM1.5G) offers 63.0 mA/cm² above the band gap of 0.58 eV, of which a film 500 nm thick on a mirror, with no reflection at its front, absorbs 42.9. With only the radiative loss of a perfect absorber with that gap, a film's efficiency would be 12.2%. That is as uncertain as the absorption near the edge.", "The shift exceeds the gap that it corrects, so the strength of the absorption near the edge is uncertain. If p, d or f levels of Au and Te form a band edge, spin–orbit coupling mixes them, which can brighten a weak or forbidden transition, though not one that parity forbids, and can shrink the spread between polarisations.", "Spin–orbit coupling, which is left out, narrows the least direct gap by 0.18 eV, and may move the onsets by as much. A solar cell's efficiency could be far from this one.", "Spin–orbit coupling may invert these bands, which would make this spectrum's edge false.", "The onsets share the error of HSE06's gap. In our tests on 27 semiconductors to which it gave under 1 eV, HSE06 missed the measured gap by 0.2 eV on average."]}, "run_times": {"this_property": ["HSE06 single point with band energies, 2 runs (14 atoms, 45 k-points): 60 s (bands at 3 k-points) and 64 s (bands at 5 k-points) on 32 vCPUs (AMD EPYC).", "r²SCAN+rVV10 single point with independent-particle optics, 2 runs (14 atoms, 72 k-points): 30 s (1 k-point for the optics, 19 empty bands) and 11 min (75 empty bands) on 16 vCPUs (AMD EPYC).", "Together these used 4.2 vCPU-hours."]}}